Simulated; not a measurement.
{"material": "amorphous SiO₂/largely crystalline HfO₂ with an oxide layer of 75% Ta and 25% Mo", "family": "dipole layers between amorphous silica and largely crystalline hafnia", "design": {"dopant": "Mo", "codopant": "Ta", "share": 75}, "added_cations_1e14_per_cm2": {"Mo": 1.81, "Ta": 5.44}, "method": "Learned potentials made this structure. NEP89 quenched the two films, and PET-MAD relaxed them, and then, with every mass set to 25 u, melted the middle of the stack at 5000 K, held it at 3200 K for 4.5 ps, cooled it to 1400 K in 9 ps and then to 100 K, and relaxed it. r²SCAN at 500 eV (PAW, Γ point, dipole correction) then relaxed it for up to 12 steps, towards 0.12 eV/Å. Atoms tagged 0 stayed where the potentials put them, and those tagged 2 moved as one body. The undoped stacks' and crystalline oxides' values were calculated beforehand in the DFT code, with the same PAW files. A threshold shift is the vacuum step of a blank, which is the same stack with a layer of HfO₂, less this stack's.", "check_against_measurements": "This method missed its check: for six elements, differences between mean shifts were 0.32 V off, where 0.25 was allowed and predicting no change gives 0.44. That supports a large change's direction, and not its size. The other quantities are unchecked. No measured shift was compared for Mo.", "limits": "There is no silicon channel, gate metal or fixed charge, and the layer was put at the interface by hand. The potentials have no explicit long-range electrostatics. PET-MAD's energies favour large dipoles more than r²SCAN's do, so it probably exaggerates differences between layers. The slab's free faces can set its gap. The melt's height is fixed by an assumed volume for each oxide, which the added thickness mostly repeats.", "note": "This is one small glass. Its step scatters from glass to glass by 0.6 to 1.2 V, depending on the layer, so only the mean of many is a prediction. A state's shares are as the DFT code divides it among the atoms, and another division would give other shares.", "zero_of_the_shifts": "The blank only adds HfO₂ to HfO₂, which should shift nothing, yet its vacuum step lies 0.26 ± 0.05 V from that of the stack with no layer, for an unknown cause. So the zero of these shifts is unsure by about that much, and those from the blank were mostly more negative than the measured ones.", "threshold_shift_of_all_cells_V": {"mean": -0.332, "standard_error": 0.071, "cells": 123, "mean_from_the_stack_with_no_layer": -0.061}, "r2SCAN": {"vacuum_step_hafnia_less_silica_eV": -1.304, "slab_gap_eV": 2.515, "highest_filled_state_shares": {"O": 0.96, "Si": 0.0, "Hf": 0.04, "Ta": 0.0, "Mo": 0.0}, "lowest_empty_state_shares": {"O": 0.35, "Si": 0.0, "Hf": 0.03, "Ta": 0.05, "Mo": 0.56}, "threshold_shift_V": -0.314, "largest_force_left_eV_per_angstrom": 0.061, "dopants": {"Mo": {"effective_coordination_number": 4.15, "oxygen_bond_angstrom": 1.803, "share_of_its_oxygens_on_Si": 0.0, "share_of_its_oxygens_on_Hf": 0.44}, "Ta": {"effective_coordination_number": 4.97, "oxygen_bond_angstrom": 1.929, "share_of_its_oxygens_on_Si": 0.29, "share_of_its_oxygens_on_Hf": 0.55}}, "Si_O_Si_bridges": 42, "oxygens_on_one_Si": 12, "O_O_bonds": 0}, "structure_from_the_learned_potentials": {"cell_angstrom": [10.5, 10.5, 30.0], "elements": "O O O O Si O Si O O O O O Si O O Si Si Si O Si Si O O O Si O Si O O Si O O O Si O O O O O Si Si O O Si O O O O O Si Si O O O O O O Si Si O Si O O O Si Si O O Si O O Si O O Hf Hf O O O O O O O O O Hf Hf O Hf O Hf Hf Hf Hf O O Hf O Hf O O O O O O O O Hf Hf O Hf Hf Hf O O O Hf O O O O O O Hf O Hf O O O O O O Hf Hf O O O Hf O O O O Hf Hf Ta O O O Ta Ta O O O O Mo O O O O O O Ta O O O O Ta Ta O O Mo O O", "tags": "10110000110111101011100100001110110111110001000101110100000011100101001011211212112221121211122221221211121222221122222121121111121221211112221211111111111111111111111111111", "positions_angstrom": [[4.435, 8.625, 9.861], [8.443, 6.073, 7.841], [6.355, 4.139, 12.556], [6.56, 8.197, 11.414], [9.724, 2.888, 8.322], [2.887, 0.908, 8.026], [4.263, 3.494, 6.994], [10.034, 6.24, 5.831], [0.617, 9.813, 10.028], [4.662, 2.179, 12.748], [4.219, 4.968, 6.327], [9.404, 6.485, 10.235], [3.22, 1.891, 9.282], [2.513, 7.157, 10.699], [0.136, 7.559, 12.125], [7.697, 0.242, 5.852], [5.271, 3.423, 13.586], [8.454, 5.959, 6.207], [4.384, 1.371, 10.21], [1.936, 0.146, 18.179], [1.796, 7.563, 12.155], [3.634, 6.554, 8.189], [2.22, 6.694, 6.025], [6.749, 2.054, 11.1], [1.938, 1.7, 6.94], [7.77, 4.581, 5.617], [6.352, 8.117, 6.111], [4.83, 7.526, 5.967], [7.794, 4.382, 10.236], [5.315, 1.397, 11.507], [10.056, 5.194, 12.624], [3.028, 2.708, 6.238], [8.903, 8.792, 9.001], [8.799, 5.352, 9.288], [8.655, 2.882, 7.134], [9.699, 1.766, 9.602], [5.146, 6.229, 10.604], [8.379, 6.678, 17.601], [1.834, 1.837, 10.165], [7.474, 3.427, 11.57], [7.491, 9.409, 8.495], [9.236, 10.458, 5.408], [0.541, 7.594, 7.926], [0.45, 0.963, 10.351], [6.641, 9.567, 5.379], [3.904, 3.24, 8.586], [10.012, 4.357, 8.957], [6.632, 10.048, 9.675], [6.643, 8.289, 7.694], [3.924, 7.066, 9.799], [6.24, 6.689, 11.85], [9.128, 5.028, 15.221], [7.672, 0.173, 7.486], [8.71, 3.01, 12.572], [0.144, 10.117, 7.693], [0.609, 8.67, 5.524], [5.844, 3.1, 6.823], [0.024, 8.908, 8.774], [0.727, 7.261, 6.325], [7.322, 1.73, 5.3], [9.436, 6.459, 11.858], [5.973, 2.862, 14.939], [0.23, 7.18, 16.199], [1.306, 0.767, 5.768], [0.179, 10.134, 6.063], [5.656, 9.295, 10.702], [0.671, 2.4, 7.741], [7.834, 6.341, 12.227], [3.73, 6.478, 6.592], [7.495, 7.1, 5.565], [5.338, 10.333, 11.9], [7.357, 3.101, 6.206], [7.819, 1.092, 16.145], [2.646, 1.771, 21.266], [7.403, 7.101, 24.272], [5.841, 3.685, 20.445], [2.509, 6.648, 13.264], [8.551, 1.851, 24.7], [7.833, 3.853, 20.257], [8.877, 3.603, 22.887], [2.341, 8.094, 19.713], [3.584, 6.286, 18.396], [3.301, 5.348, 24.698], [0.904, 3.598, 22.694], [0.864, 8.851, 24.653], [2.393, 10.418, 20.986], [2.525, 3.735, 20.722], [8.552, 8.849, 24.7], [9.711, 0.713, 16.6], [6.152, 3.603, 22.688], [4.169, 7.146, 20.158], [5.468, 10.428, 19.827], [0.725, 6.95, 20.513], [7.404, 3.601, 24.274], [3.307, 8.855, 24.697], [6.111, 8.853, 24.642], [4.743, 8.853, 23.167], [10.285, 8.841, 20.991], [9.995, 8.852, 23.178], [3.306, 1.852, 24.696], [9.261, 4.522, 18.194], [3.623, 3.601, 22.879], [7.462, 10.062, 19.926], [0.669, 6.539, 18.483], [0.97, 0.176, 19.504], [3.627, 7.102, 22.887], [1.148, 3.44, 19.448], [4.742, 1.853, 23.167], [7.406, 0.1, 24.274], [0.862, 1.853, 24.655], [9.994, 1.852, 23.179], [2.156, 3.6, 24.277], [9.432, 10.464, 19.97], [5.391, 1.741, 20.809], [8.876, 7.104, 22.882], [6.106, 5.352, 24.644], [2.156, 7.101, 24.278], [6.153, 7.1, 22.686], [0.905, 7.104, 22.693], [4.882, 5.389, 21.127], [3.626, 0.104, 22.88], [9.188, 9.632, 17.978], [8.082, 7.382, 19.974], [2.161, 0.101, 24.279], [4.042, 4.407, 13.923], [1.8, 2.771, 15.696], [3.452, 3.365, 16.561], [9.747, 1.663, 21.066], [3.334, 0.234, 19.032], [0.859, 5.356, 24.646], [0.83, 4.529, 16.59], [8.549, 5.354, 24.697], [4.74, 5.351, 23.169], [4.632, 4.623, 17.557], [6.11, 1.854, 24.641], [6.242, 5.373, 18.976], [2.287, 5.745, 20.887], [9.763, 3.143, 19.691], [5.628, 8.292, 19.246], [8.879, 0.101, 22.888], [0.905, 0.1, 22.698], [6.154, 0.101, 22.688], [7.526, 8.498, 18.36], [9.99, 5.355, 23.173], [4.011, 6.245, 14.46], [1.362, 1.264, 17.121], [1.576, 9.285, 17.362], [5.084, 5.766, 15.99], [2.129, 7.443, 17.542], [6.132, 1.707, 16.502], [10.1, 2.372, 15.373], [5.835, 0.312, 17.893], [1.204, 3.704, 13.968], [9.403, 1.613, 18.473], [9.999, 5.695, 16.723], [2.012, 9.129, 12.705], [4.868, 0.464, 15.552], [6.666, 8.611, 16.445], [2.163, 1.19, 14.371], [10.364, 10.152, 14.87], [0.249, 0.901, 12.003], [8.096, 5.65, 19.333], [3.932, 8.675, 17.274], [4.432, 8.342, 14.677], [6.065, 3.086, 17.757], [2.686, 6.71, 15.939], [1.046, 0.042, 13.502], [9.872, 3.796, 13.908], [5.408, 6.586, 13.212], [4.193, 9.172, 21.07], [5.033, 9.216, 16.053], [4.031, 3.691, 19.41], [9.825, 5.429, 20.749]]}, "structure_after_r2SCAN": {"cell_angstrom": [10.5, 10.5, 30.0], "elements": "O O O O Si O Si O O O O O Si O O Si Si Si O Si Si O O O Si O Si O O Si O O O Si O O O O O Si Si O O Si O O O O O Si Si O O O O O O Si Si O Si O O O Si Si O O Si O O Si O O Hf Hf O O O O O O O O O Hf Hf O Hf O Hf Hf Hf Hf O O Hf O Hf O O O O O O O O Hf Hf O Hf Hf Hf O O O Hf O O O O O O Hf O Hf O O O O O O Hf Hf O O O Hf O O O O Hf Hf Ta O O O Ta Ta O O O O Mo O O O O O O Ta O O O O Ta Ta O O Mo O O", "tags": "10110000110111101011100100001110110111110001000101110100000011100101001011211212112221121211122221221211121222221122222121121111121221211112221211111111111111111111111111111", "positions_angstrom": [[4.407, 8.645, 9.869], [8.443, 6.073, 7.841], [6.245, 4.22, 12.339], [6.595, 8.167, 11.283], [9.724, 2.888, 8.322], [2.887, 0.908, 8.026], [4.263, 3.494, 6.994], [10.034, 6.24, 5.831], [0.62, 9.827, 10.013], [4.604, 2.211, 12.628], [4.219, 4.968, 6.327], [9.37, 6.514, 10.166], [3.198, 1.894, 9.272], [2.419, 7.207, 10.55], [0.05, 7.648, 12.042], [7.697, 0.242, 5.852], [5.173, 3.516, 13.39], [8.454, 5.959, 6.207], [4.317, 1.259, 10.177], [1.784, 0.194, 17.851], [1.714, 7.604, 12.002], [3.634, 6.554, 8.189], [2.22, 6.694, 6.025], [6.653, 2.085, 10.953], [1.938, 1.7, 6.94], [7.77, 4.581, 5.617], [6.352, 8.117, 6.111], [4.83, 7.526, 5.967], [7.704, 4.416, 10.084], [5.276, 1.375, 11.442], [10.098, 5.212, 12.419], [3.028, 2.708, 6.238], [8.902, 8.808, 9.006], [8.794, 5.355, 9.247], [8.655, 2.882, 7.134], [9.663, 1.76, 9.568], [5.089, 6.235, 10.56], [8.233, 6.722, 17.204], [1.801, 1.868, 10.134], [7.361, 3.464, 11.392], [7.491, 9.409, 8.495], [9.236, 10.458, 5.408], [0.541, 7.594, 7.926], [0.426, 0.979, 10.307], [6.641, 9.567, 5.379], [3.904, 3.24, 8.586], [10.012, 4.357, 8.957], [6.61, 10.074, 9.643], [6.643, 8.289, 7.694], [3.887, 7.092, 9.765], [6.232, 6.677, 11.761], [8.976, 5.033, 14.9], [7.672, 0.173, 7.486], [8.608, 3.049, 12.353], [0.144, 10.117, 7.693], [0.609, 8.67, 5.524], [5.844, 3.1, 6.823], [0.024, 8.908, 8.774], [0.727, 7.261, 6.325], [7.322, 1.73, 5.3], [9.404, 6.496, 11.777], [5.892, 3.026, 14.756], [0.076, 7.226, 15.803], [1.306, 0.767, 5.768], [0.179, 10.134, 6.063], [5.659, 9.297, 10.671], [0.671, 2.4, 7.741], [7.818, 6.32, 12.167], [3.73, 6.478, 6.592], [7.495, 7.1, 5.565], [5.391, 10.33, 11.891], [7.357, 3.101, 6.206], [7.67, 1.139, 15.83], [2.473, 1.823, 20.909], [7.248, 7.14, 23.889], [5.698, 3.698, 20.06], [2.397, 6.622, 13.055], [8.395, 1.89, 24.317], [7.686, 3.917, 19.899], [8.722, 3.642, 22.504], [2.176, 8.151, 19.362], [3.43, 6.331, 18.078], [3.145, 5.387, 24.314], [0.748, 3.638, 22.311], [0.709, 8.89, 24.27], [2.239, 10.474, 20.63], [2.325, 3.789, 20.378], [8.397, 8.888, 24.317], [9.552, 0.742, 16.304], [5.996, 3.642, 22.304], [4.013, 7.178, 19.829], [5.322, 10.437, 19.494], [0.562, 7.003, 20.147], [7.248, 3.64, 23.89], [3.151, 8.894, 24.313], [5.955, 8.892, 24.258], [4.587, 8.892, 22.784], [10.122, 8.876, 20.631], [9.839, 8.891, 22.795], [3.15, 1.891, 24.313], [9.133, 4.569, 17.83], [3.467, 3.64, 22.496], [7.3, 10.09, 19.574], [0.499, 6.609, 18.119], [0.806, 0.189, 19.165], [3.471, 7.141, 22.504], [0.973, 3.486, 19.086], [4.587, 1.892, 22.784], [7.251, 0.139, 23.89], [0.706, 1.892, 24.272], [9.838, 1.892, 22.796], [2.001, 3.639, 23.894], [9.259, 10.498, 19.636], [5.228, 1.768, 20.444], [8.72, 7.144, 22.499], [5.95, 5.391, 24.261], [2.001, 7.14, 23.895], [5.997, 7.139, 22.302], [0.75, 7.143, 22.31], [4.76, 5.435, 20.746], [3.47, 0.143, 22.497], [9.023, 9.664, 17.651], [7.988, 7.437, 19.568], [2.005, 0.14, 23.896], [3.932, 4.493, 13.655], [1.688, 2.799, 15.433], [3.363, 3.377, 16.257], [9.596, 1.706, 20.708], [3.185, 0.291, 18.686], [0.703, 5.395, 24.262], [0.717, 4.605, 16.232], [8.393, 5.393, 24.314], [4.584, 5.39, 22.786], [4.488, 4.656, 17.279], [5.954, 1.893, 24.257], [6.114, 5.415, 18.583], [2.136, 5.808, 20.524], [9.589, 3.183, 19.343], [5.488, 8.3, 18.906], [8.723, 0.14, 22.504], [0.749, 0.14, 22.315], [5.998, 0.14, 22.304], [7.354, 8.535, 17.966], [9.834, 5.394, 22.79], [3.918, 6.322, 14.239], [1.196, 1.336, 16.852], [1.419, 9.35, 17.012], [4.961, 5.823, 15.757], [1.986, 7.518, 17.242], [5.998, 1.764, 16.235], [9.967, 2.414, 15.126], [5.71, 0.264, 17.537], [1.145, 3.603, 13.658], [9.219, 1.649, 18.155], [9.859, 5.754, 16.354], [1.992, 9.145, 12.544], [4.75, 0.576, 15.235], [6.492, 8.638, 16.062], [2.092, 1.139, 14.233], [10.217, 10.133, 14.656], [0.17, 0.958, 11.936], [7.961, 5.698, 18.948], [3.782, 8.757, 16.973], [4.22, 8.446, 14.38], [5.892, 3.057, 17.597], [2.555, 6.788, 15.655], [0.974, 0.008, 13.363], [9.809, 3.781, 13.651], [5.41, 6.678, 13.125], [4.041, 9.205, 20.708], [4.872, 9.316, 15.74], [3.846, 3.752, 19.103], [9.682, 5.467, 20.39]]}, "run_times": ["melt and quench of 2 cells with the learned potential PET-MAD, 64 runs (173 atoms): 2,261 to 5,002 s each on 4 vCPUs (AMD EPYC, Intel Xeon).", "r²SCAN relaxation, 128 runs (173 atoms): 143 to 1,154 s each on 16 vCPUs (AMD EPYC, Intel Xeon).", "HSE06 single point, 4 runs (173 atoms): 465 to 1,065 s each on 16 vCPUs (AMD EPYC, Intel Xeon)."]}